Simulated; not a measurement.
{"formula": "Hf2Pd3In", "space_group": "Cmmm", "property": "optical response and colour of a metal", "method": {"name": "r²SCAN", "program": "dft", "known_error": "In our tests on 21 metals, its reflectance near 633 nm missed the measured one by 4 percentage points in the median, but by 19 to 28 in copper, TiN and AuAl₂, and in an earlier test by 38 in VN."}, "notes": ["The spectrum is that of independent particles, without local fields or spin–orbit coupling. The free electrons' damping isn't calculated, but taken as 0.1 eV. The transitions between bands are smeared by 0.1 eV, and their lifetimes, which would smooth peaks and dips, are left out.", "A reflectance is a flat surface's at normal incidence, and the colour is that of its mirror reflection in daylight. They and ε are means over polarisations. The film is free-standing and has that mean ε, and the sunlight is AM1.5G. The sphere is far smaller than the wavelength, and a value for a range is a mean over photon energy.", "The lowest plasmon is taken as the first energy at which ε₁ rises through zero with an ε₂ under 2, or under 5 if that zero is sharp. The strongest peak of energy loss can lie far higher. Over 8 eV ε₁ often grazes zero, so the plasmon can be many eV wide, and another zero could have counted. Its energy hasn't been tested against measurement."], "structure": {"cell": {"a": 4.593, "b": 14.002, "c": 3.383}, "sites": [["Hf", "4i", 0, 0.3384, 0], ["Pd", "2c", 0.5, 0, 0.5], ["Pd", "4j", 0, 0.1842, 0.5], ["In", "2a", 0, 0, 0]], "relaxed_in": "r²SCAN", "starting_structure": "a calculated one from the Alexandria database"}, "values": {"unscreened_plasma_energy_of_free_electrons_eV": 3.9, "least_unscreened_plasma_energy_over_polarisations_eV": 2.6, "polarisation_of_plasmon_and_onset": "along c", "lowest_plasmon_eV": 12.49, "interband_onset_eV": null, "reflectance_percent": {"450 nm": 37, "550 nm": 42, "633 nm": 55, "650 nm": 56}, "permittivity_at_633_nm": {"ε1": -3.5, "ε2": 12}, "interband_ε2": {"0.5 eV": 67, "0.75 eV": 54, "1 eV": 38, "1.25 eV": 24, "1.5 eV": 18, "2 eV": 11, "3 eV": 9.5, "5 eV": 13}, "plasmonic_quality_−ε1/ε2_at_633_nm": 0.29, "colour_CIELAB": {"L*": 72, "a*": 7, "b*": 9, "C*": 11}, "sunlight_absorbed_by_an_opaque_piece_percent": 44, "daylight_through_a_10_nm_film_percent": 41, "width_of_hyperbolic_range_eV": 0.0, "absorption_of_a_small_sphere_in_water_um2_per_um3": {"400 to 700 nm": 21, "700 to 1350 nm": 6.0}, "mean_interband_ε2_from_800_to_2500_nm": 38}, "ground_state": {"method": "r²SCAN", "program": "dft", "energy_above_hull_meV_per_atom": 99, "magnetic_order": "none"}, "notes_on_the_results": {"notes": ["The free electrons' plasma energy is 3.90 eV (3.6 along a, 2.6 along b and 5.1 along c). The plasmon is given for light polarised along c, where the crystal conducts best. That polarisation's ε₁ first rises through zero at 2.62 eV, but with an ε₂ of 7.4 that is too damped to count as a plasmon. The lowest zero that is sharp, or has little loss, is the plasmon at 12.49 eV.", "Up to 8 eV, the mean ε₂ of the transitions between bands has a local peak of 15 at 4.8 eV. For light polarised along c, the ε₂ of the transitions between bands is already over 1 at 0.3 eV, the lowest energy that is looked at, so no onset is given. A clear window, in which it stays under 1 just above the plasmon, is looked for only where the plasmon lies under 5 eV.", "At 633 nm, by axis, ε is −0.23 + 13i along a, −2.4 + 15i along b and −8.0 + 8.6i along c. Depending on the polarisation, it reflects 47% along a, 52% along b and 65% along c, a contrast of 18 points.", "The absorption of a small sphere of it in water has no strong, clear peak between 0.5 and 5 eV. The sphere's plasmon needs ε₁ near −3.5 and a small ε₂.", "From 2.04 eV to 2.61 eV, ε₁ is negative for one polarisation and positive for another, and that is the widest of several such stretches. But to count as hyperbolic it has to be larger in size than ε₂ in both, and no such range is 0.05 eV wide. Within that stretch it comes nearest at 2.31 eV, where ε is 1.7 + 11i along a, 2.7 + 9.7i along b and −2.0 + 7.4i along c."]}, "run_times": {"this_property": ["r²SCAN single point with independent-particle optics (6 atoms, 560 k-points, 140-point k-mesh for the optics, 119 bands, k·p interpolation between the k-points): 1.9 min on 4 vCPUs (Intel Xeon)."]}}